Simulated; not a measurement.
{"formula": "Fe3Al", "space_group": "Pm-3n", "property": "optical response and colour of a metal", "method": {"name": "r²SCAN", "program": "dft", "known_error": "In our tests on 21 metals, its reflectance near 633 nm missed the measured one by 4 percentage points in the median, but by 19 to 28 in copper, TiN and AuAl₂, and in an earlier test by 38 in VN."}, "notes": ["The spectrum is that of independent particles, without local fields or spin–orbit coupling. The free electrons' damping isn't calculated, but taken as 0.1 eV. The transitions between bands are smeared by 0.1 eV, and their lifetimes, which would smooth peaks and dips, are left out.", "A reflectance is a flat surface's at normal incidence, and the colour is that of its mirror reflection in daylight. They and ε are means over polarisations. The film is free-standing and has that mean ε, and the sunlight is AM1.5G. The sphere is far smaller than the wavelength, and a value for a range is a mean over photon energy.", "These are the figures of the magnetic order that is given, and can change much with that order. The plasma energy and colour can be far off if the moments are false.", "The lowest plasmon is taken as the first energy at which ε₁ rises through zero with an ε₂ under 2, or under 5 if that zero is sharp. The strongest peak of energy loss can lie far higher. Over 8 eV ε₁ often grazes zero, so the plasmon can be many eV wide, and another zero could have counted. Its energy hasn't been tested against measurement.", "The remaining notes are on the crystal's structure and ground state.", "r²SCAN puts the magnetic metals Cr, Fe and Co too low in energy beside many of their compounds, so one that has been made can seem unstable, most of all where that element is among its competing phases.", "r²SCAN can give a metal moments that are too large, or that the real one lacks, and can choose the wrong order."], "caution": "The crystal's structure or ground state is in some doubt; see the notes after the results.", "values": {"unscreened_plasma_energy_of_free_electrons_eV": 5.43, "lowest_plasmon_eV": 19.14, "interband_onset_eV": null, "reflectance_percent": {"450 nm": 56, "550 nm": 62, "633 nm": 62, "650 nm": 62}, "permittivity_at_633_nm": {"ε1": -6.9, "ε2": 21}, "interband_ε2": {"0.5 eV": 74, "0.75 eV": 39, "1 eV": 24, "1.25 eV": 25, "1.5 eV": 27, "2 eV": 21, "3 eV": 11, "5 eV": 6.1}, "plasmonic_quality_−ε1/ε2_at_633_nm": 0.32, "colour_CIELAB": {"L*": 83, "a*": -3, "b*": 5, "C*": 5}, "sunlight_absorbed_by_an_opaque_piece_percent": 35, "daylight_through_a_10_nm_film_percent": 22, "absorption_of_a_small_sphere_in_water_um2_per_um3": {"400 to 700 nm": 18, "700 to 1350 nm": 5.0}, "mean_interband_ε2_from_800_to_2500_nm": 33}, "structure": {"cell": {"a": 4.616}, "sites": [["Fe", "6c", 0.25, 0, 0.5], ["Al", "2a", 0, 0, 0]], "relaxed_in": "r²SCAN", "starting_structure": "a calculated one from the Alexandria database"}, "ground_state": {"method": "r²SCAN", "program": "dft", "energy_above_hull_meV_per_atom": 81, "magnetic_order": "ferromagnetic"}, "notes_on_the_results": {"notes": ["The mean ε₁ first rises through zero at 6.06 eV, but with an ε₂ of 4.5 that is too damped to count as a plasmon. With such a loss a zero counts only if its width is under a fifth of its energy, and this one's width is 3.65 eV. The lowest zero that is sharp, or has little loss, is the plasmon at 19.14 eV.", "Up to 8 eV, the mean ε₂ of the transitions between bands has a local peak of 6.8 at 6.7 eV. It is already over 1 at 0.3 eV, the lowest energy that is looked at, so no onset is given. A clear window, in which it stays under 1 just above the plasmon, is looked for only where the plasmon lies under 5 eV.", "The absorption of a small sphere of it in water has no strong, clear peak between 0.5 and 5 eV, but rises to 79 μm² per μm³ by 5 eV. The sphere's plasmon needs ε₁ near −3.5 and a small ε₂.", "The remaining notes are on the crystal's structure and ground state.", "The crystal lies 81 meV per atom above another structure of this formula, one from our own calculations in space group R-3m.", "Another structure of this formula, one from the Materials Project in space group Fm-3m, lies 35 meV per atom below the crystal."]}, "run_times": {"this_property": ["r²SCAN single point with independent-particle optics (8 atoms, 11×11×11 k-mesh, 124 bands, k·p interpolation between the k-points, spin-polarised): 2.4 min on 4 vCPUs (Intel Xeon)."]}}